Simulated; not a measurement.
{"step": "SiH3CH3* → CH3* + SiH3*", "covered_by": "Si*, 21 in the cell, or 16.9 a nm²", "face": "tetragonal MoSi₂(112)", "about": "Part of a network of reactions for the thermal atomic layer deposition of MoSi2 on itself. The slab was cut from the crystal at rev-vdW-DF2's lattice (a = 3.215, c = 7.867 Å), and is 8.3 Å thick, with its lowest 57% of atoms held and Si outermost. In rev-vdW-DF2 it had the lowest surface energy of 19 endings of 9 low-index faces that aren't polar, each in its smallest cell, at chemical potentials midway between those of the film's equilibria with its two neighbouring solids. In rev-vdW-DF2's tests of this slab with Cl, CO and an adatom, a finer k-mesh than the energies' moved an energy of adsorption by up to 0.02 eV (1.8%), a wider cell (where the site was the same) by 0.03 eV (2.3%), and more held layers by 0.09 eV (7.4%), where the percentages are of those energies' mean size. Its outer atoms shift off their symmetric places, in patterns that lie within 0.02 eV a cell of one another. The film is taken to be this form of the crystal, though it may grow in another, or be amorphous.", "method": "Plane-wave PAW DFT in our DFT code. rev-vdW-DF2 made the structures and vibrations, from starts that learned potentials proposed, and r²SCAN+rVV10, optB88-vdW and RPBE are single points on those structures. optB88-vdW is close kin to rev-vdW-DF2, so their agreement shows little. RPBE has no dispersion, so it binds large fragments too weakly, to the slab and to each other. A star marks what is adsorbed. Energies are electronic, with no zero-point energy unless they say so. PET-MAD ran with D3 dispersion. The slab is Mo24Si60, with its lowest 48 atoms held, in a cell of 1.24 nm² by 30 Å, with a dipole correction. Its k-mesh is 2×2 shifted for structures and 3×3 for energies, which are extrapolated from a Gaussian smearing of 0.2 eV. Each energy had a search for lower electronic states. rev-vdW-DF2's also tested for a magnet, and the other methods have spin only where it found one. In a bond or a structure the slab's atoms are marked (s) and the layer's (l), and z is from the slab's highest atom under the layer alone. Atoms count as bonded within 1.22 times the sum of their covalent radii plus 0.1 Å, and hollows of different stacking aren't told apart. Wavenumbers are with the slab held still, so by the reduced mass the stretch of a bond to one of its atoms is too low, by up to about half where that atom is much the lighter. The layer is held still too, so the stretch of a heavy atom's bond to one of its light atoms can be several times too low. The layer serves as the surface. Its atoms stay near their places in the lowest arrangement found in which all touch the slab, and none of the slab's moves by over about 1.8 Å. Each energy is taken against that layer alone. Whatever the equation names is added to the whole layer. Whether such a layer would form, or last at a process's temperature, isn't tested here. Each reactant and product is at its lowest found, in a cell of its own with the whole layer. But SiH3CH3* was sought by landing the free molecule, so a lower form may lie behind a barrier. A path may pass through such a form, and the values still count from the given one.", "the_layer_alone_in_rev-vdW-DF2": {"copies_by_their_bonds": {"Si to 1 Si": 10, "Si to 1 Mo and 2 Si": 5, "Si to 1 Mo and 3 Si": 2, "no bond to the slab": 2, "Si to 1 Mo and 1 Si": 1, "Si to 1 Mo and 4 Si": 1}, "contacts_of_bonding_length_between_copies": {"Si–Si": 33}, "it_rebuilds_the_face": "It moves atoms of the slab by up to about 1.6 Å."}, "search": "The learned potential PET-MAD began 18 scans and 40 guesses with the bonds half made, and refined the lowest. DFT tried 3 of its lowest paths, and a lower one may exist. Moves between sites are taken to be faster than the step.", "known_errors": ["Against 15 barriers of small molecules on Ru, Rh, Ir and NiAl, derived from measurements (three are those of functionals that match molecular beams, one of them RPBE), the mean absolute error was 0.41 eV (46% of the mean size) in rev-vdW-DF2, 0.50 (55%) in r²SCAN+rVV10, 0.35 (39%) in optB88-vdW and 0.16 (18%) in RPBE. On average rev-vdW-DF2 put the 7 from the gas 0.56 eV (77%) too low, the 5 splittings on the surface 0.29 eV (31%) too low and the 3 recombinations 0.28 eV (22%) too high. In rev-vdW-DF2, 29 differences between them of over 0.2 eV (0.87 on average) were 58% off, and 86% had the right sign. So rev-vdW-DF2 missed our pass mark (0.2 eV and 25%, with differences under 50% off and 85% right in sign). RPBE met it. Trends between faces are barely tested. No measured case had a halogen, a precursor or a large ligand, or was on Mo or a silicide.", "That check is of clean faces. Among spectators only two values were checked, water's binding among O on Ru and CO's barrier to burning among O on Rh (with 0.44 of a layer, against the measured 0.5), and the mean absolute error was 0.18 eV (20% of the mean size) in rev-vdW-DF2, 0.33 (37%) in r²SCAN+rVV10, 0.18 (21%) in optB88-vdW and 0.27 (30%) in RPBE. These are too few for a pass.", "A lower arrangement may exist. A fragment that is no step's reactant has seldom had such a start.", "Of 161 random states and tops on covered faces, a search twice as long from another seed found one lower by over 0.1 eV for 29 (18%), by 1.12 eV at most, and only a higher one for 25. It found one for 1 of the 2 that had none.", "In 14 random cases with no spin in the narrower cells, VASP's r²SCAN+rVV10 gave the saddles' heights over their two ends within 0.008 eV of this program's on average (1.0% of their mean size), and 0.04 eV at worst."], "outcome": "The top is a saddle that was converged on DFT's forces, with a negative curvature along its mode. DFT relaxations from its two sides gave the structures before and after it. Those could stop at 0.05 eV/Å, so either may be a shelf and no true minimum.", "top_above_the_reactants_eV": {"covered": {"rev-vdW-DF2": 1.46, "r²SCAN+rVV10": 1.46, "optB88-vdW": 1.57, "RPBE": 1.53, "range": "0.11 eV, 7% of their mean size (0.11 eV without RPBE)"}, "clean": {"rev-vdW-DF2": 1.24, "r²SCAN+rVV10": 1.25, "optB88-vdW": 1.35, "RPBE": 1.48}}, "top_above_the_free_molecule_eV": {"covered": {"optB88-vdW": 1.13, "RPBE": 1.73, "signs": "agree"}, "clean": {"rev-vdW-DF2": 0.93, "r²SCAN+rVV10": 0.93, "optB88-vdW": 0.97, "RPBE": 1.62}}, "top_above_the_products_eV": {"covered": {"rev-vdW-DF2": 2.75, "r²SCAN+rVV10": 2.96, "optB88-vdW": 2.85, "RPBE": 2.98, "range": "0.23 eV, 8% of their mean size (0.21 eV without RPBE)"}, "clean": {"rev-vdW-DF2": 2.34, "r²SCAN+rVV10": 2.49, "optB88-vdW": 2.43, "RPBE": 2.56}}, "reaction_energy_eV": {"covered": {"rev-vdW-DF2": -1.29, "r²SCAN+rVV10": -1.5, "optB88-vdW": -1.28, "RPBE": -1.45, "range": "0.22 eV, 16% of their mean size (0.22 eV without RPBE)", "signs": "agree"}, "clean": {"rev-vdW-DF2": -1.09, "r²SCAN+rVV10": -1.25, "optB88-vdW": -1.08, "RPBE": -1.08}}, "rise_of_the_top_from_the_clean_face_eV": {"RPBE": 0.11, "signs": "agree"}, "rates": {"about": "By transition-state theory, at kT/h over the highest in free energy of the top and the two sides, with no tunnelling, diffusion or count of equivalent paths. Where two fragments meet, a constant is per site, and is to be multiplied by both coverages. The adsorbate's atoms vibrate harmonically on a rigid slab, with imaginary modes and those under 50 cm⁻¹ raised to that, which understates the entropy of what is loosely bound. They leave out the layer's own vibrations and the entropy of its arrangements.", "°C": [200, 300, 400], "forward": {"rev-vdW-DF2_zero_point_change_to_the_top_eV": -0.03, "rev-vdW-DF2_prefactor_over_the_top_at_300_°C_per_s": "2.7e+11", "log10_rate_constant_per_s": {"rev-vdW-DF2": [-3.8, -1.1, 0.7], "r²SCAN+rVV10": [-3.8, -1.2, 0.7], "optB88-vdW": [-5.0, -2.1, -0.1], "RPBE": [-4.6, -1.8, 0.2], "range": [1.2, 1.0, 0.8], "range_without_RPBE": [1.2, 1.0, 0.8]}}, "backward": {"rev-vdW-DF2_zero_point_change_to_the_top_eV": -0.01, "rev-vdW-DF2_prefactor_over_the_top_at_300_°C_per_s": "9.1e+11", "log10_rate_constant_per_s": {"rev-vdW-DF2": [-17.2, -12.1, -8.5], "r²SCAN+rVV10": [-19.5, -14.0, -10.1], "optB88-vdW": [-18.3, -13.0, -9.3], "RPBE": [-19.6, -14.1, -10.3], "range": [2.4, 2.0, 1.8], "range_without_RPBE": [2.3, 1.9, 1.6]}}, "from_the_gas": {"about": "Of an ideal gas that is trapped at every collision, and then either leaves or takes this step, on 15 sites a nm².", "collisions_per_site_and_s_at_10_Pa": [12000.0, 11000.0, 10000.0], "log10_chance_per_collision": {"rev-vdW-DF2": [-15.3, -13.1, -11.6], "r²SCAN+rVV10": [-15.3, -13.2, -11.6], "optB88-vdW": [-15.8, -13.5, -11.9], "RPBE": [-22.1, -18.8, -16.4], "range": [6.8, 5.7, 4.8], "range_without_RPBE": [0.5, 0.4, 0.3]}}}, "in_rev-vdW-DF2": {"apart": {"SiH3CH3*": "no bond to the slab", "CH3*": "C to 1 Si", "SiH3*": "Si to 1 Si"}, "along_the_path": {"before": {"eV_against_the_top_on_the_structures_mesh": -1.32, "parting_C1–Si5_Å": 1.88, "bonded": "no bond to the slab"}, "top": {"eV_against_the_top_on_the_structures_mesh": 0.0, "parting_C1–Si5_Å": 2.16, "bonded": "C to 1 Si; Si to 1 Si"}, "after": {"eV_against_the_top_on_the_structures_mesh": -1.41, "parting_C1–Si5_Å": 3.38, "bonded": "C to 1 Si; Si to 1 Si"}}, "at_the_top": {"bonds_to_the_slab_Å": {"C1–Si(l)": [2.25], "Si5–Si(l)": [2.52]}, "own_bonds_Å": {"C1–H2": 1.1, "C1–H3": 1.1, "C1–H4": 1.1, "C1–Si5": 2.16, "Si5–H6": 1.49, "Si5–H7": 1.5, "Si5–H8": 1.51}, "bader_charge_e": -0.11, "bader_charges_e": {"C1": -0.65, "H2": 0.05, "H3": 0.05, "H4": 0.05, "Si5": 2.32, "H6": -0.65, "H7": -0.65, "H8": -0.63}, "work_function_eV": {"the_layer_alone": 4.42, "with_it": 3.91}, "wavenumbers_cm-1": "254i 64 79 98 207 211 304 336 564 581 679 745 831 925 961 1188 1373 1379 1967 2127 2155 2915 2992 3049", "structure_Å": "C1 0.00 0.00 4.99; H2 0.80 0.70 4.71; H3 -0.24 0.18 6.05; H4 0.33 -1.05 4.92; Si5 -2.08 0.59 4.86; H6 -1.81 1.90 5.54; H7 -2.48 -0.47 5.83; H8 -3.31 0.81 4.01; Si(l) -0.72 -0.08 2.85"}}, "notes": ["SiH3CH3* is taken as it lands from the gas, with no full bond from its Si to the slab. A form with one may be much lower, and may be the one in which it lands on another face.", "In RPBE the reactant lies above the free molecule at this structure, so barriers and rates from that state mean little there."], "doubts": ["Some of these results are doubtful; see the notes after them."], "notes_on_the_results": {"doubts": ["SiH3CH3* moves distant atoms of the slab or the layer by up to 0.57 Å, so its energy may include a change of the face itself.", "CH3* moves distant atoms of the slab or the layer by up to 0.58 Å, so its energy may include a change of the face itself.", "SiH3* moves distant atoms of the slab or the layer by up to 0.7 Å, so its energy may include a change of the face itself.", "The top moves distant atoms of the slab or the layer by up to 0.56 Å, so its energy may include a change of the face itself.", "The clean face's top moves distant atoms of the slab by up to 0.45 Å, so its energy may include a change of the face itself."]}, "run_times": ["a search for a fragment's layers with the learned potential PET-MAD (113 atoms): 2,237 s on 16 vCPUs (AMD EPYC).", "anneals by molecular dynamics, and relaxations with a learned potential, and not DFT (105 atoms): 147 s on one shared H100.", "relaxations with a learned potential, and not DFT (105 atoms): 1 s on one shared H100.", "rev-vdW-DF2 relaxation of a slab in our DFT code, 5 runs (105 atoms): 83 to 163 s each on 16 vCPUs (AMD EPYC, Intel Xeon).", "rev-vdW-DF2 single point on a slab in our DFT code, with a search for lower electronic states, 4 runs (105 to 113 atoms): 54 to 846 s each on 16 vCPUs (AMD EPYC, Intel Xeon).", "a search for a fragment's poses with the learned potential PET-MAD (113 atoms): 353 s on 16 vCPUs (AMD EPYC).", "a search for a step's saddles with the learned potential PET-MAD (113 atoms): 1,151 s on 16 vCPUs (AMD EPYC).", "rev-vdW-DF2 search for a saddle and its ends in our DFT code, with the learned potential PET-MAD choosing the steps (113 atoms): 1,350 s on 16 vCPUs (AMD EPYC).", "r²SCAN+rVV10 single point on a slab in our DFT code, with a search for lower electronic states, 2 runs (105 to 113 atoms): 295 to 356 s each on 16 vCPUs (Intel Xeon).", "optB88-vdW single point on a slab in our DFT code, with a search for lower electronic states, 2 runs (105 to 113 atoms): 58 to 196 s each on 16 vCPUs (AMD EPYC, Intel Xeon).", "RPBE single point on a slab in our DFT code, with a search for lower electronic states, 2 runs (105 to 113 atoms): 58 to 73 s each on 16 vCPUs (Intel Xeon).", "rev-vdW-DF2 force constants of an adsorbate by finite differences in our DFT code, 2 runs (113 atoms): 333 to 464 s each on 16 vCPUs (AMD EPYC)."]}